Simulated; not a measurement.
{"formula": "Cs2TlCu2Cl6", "space_group": "C2/m", "property": "Bader charges", "method": {"name": "r²SCAN+U+rVV10 (U = 3 eV on Cu), with Bader's analysis of the density", "program": "our DFT code", "known_error": "In our tests on over 100 crystals, our DFT code's and VASP's mean charges of an element differed by 0.01 e in the median, and by about 0.3 e at most, in perchlorates, where our DFT code's match a calculation with all the electrons."}, "notes": ["Sites are numbered by element in the order of the structure's list, and are given only where an element's atoms differ by 0.05 e or more.", "A Bader charge is not an oxidation state: in a salt it's usually smaller, and in an alloy it also counts how the atoms share the space.", "Our own script averages the atoms' charges, and gives any maximum of the density on a bond between two like atoms of a non-metal or metalloid to those atoms.", "Electrons between the atoms, as in an electride, count as an atom's unless the density has a maximum there.", "The values leave out spin–orbit coupling."], "caution": "The crystal's structure or ground state is in some doubt; see the notes after the results.", "structure": {"cell": {"a": 13.27, "b": 7.464, "c": 7.497, "beta": 119.18}, "sites": [["Cs", "4i", 0.2319, 0, 0.7116], ["Tl", "2a", 0, 0, 0], ["Cu", "4i", 0.4359, 0, 0.3066], ["Cl", "4i", 0.2496, 0, 0.2093], ["Cl", "8j", 0.0314, 0.2596, 0.2929]], "relaxed_in": "r²SCAN+U+rVV10 (U = 3 eV on Cu)", "starting_structure": "a calculated one from the Alexandria database"}, "values": {"mean_charges_e": {"Cs": 0.88, "Tl": 0.95, "Cu": 0.61, "Cl": -0.66}, "charges_of_unlike_sites_e": {"Cl1": -0.69, "Cl2": -0.64}, "mean_basin_volumes_Å3": {"Cs": 39.5, "Tl": 24.0, "Cu": 14.8, "Cl": 31.9}}, "ground_state": {"method": "r²SCAN+U+rVV10", "program": "our DFT code", "energy_above_hull_meV_per_atom": 57, "magnetic_order": "none"}, "notes_on_the_results": {"notes": ["The remaining notes are on the crystal's structure and ground state.", "The crystal's relaxation moved far from the starting structure.", "The ground state's Fermi level lies about 0.4 eV below a gap of about 2.6 eV, with 1 hole between them for every 11 atoms.", "The crystal comes out as a metal with its U, which suits insulators: a U favours moments, and an order of charges or orbitals that would open a gap can be missed."]}, "run_times": {"this_property": ["Our DFT code, r²SCAN+U+rVV10 single point with Bader charges (11 atoms, 294 k-points): 25 s on 16 vCPUs (AMD EPYC)."]}}